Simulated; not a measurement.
{"material": "amorphous SiO₂/largely crystalline HfO₂ with an oxide layer of 50% Ag and 50% Y, at 10.9×10¹⁴ cations/cm²", "family": "thinner and thicker dipole layers between amorphous silica and largely crystalline hafnia", "design": {"dopant": "Ag", "codopant": "Y", "share": 50, "cations": 12}, "added_cations_1e14_per_cm2": {"Ag": 5.44, "Y": 5.44}, "method": "Learned potentials made this structure. NEP89 quenched the two films, and PET-MAD relaxed them, and then, with every mass set to 25 u, melted the middle of the stack at 5000 K, held it at 3200 K for 4.5 ps, cooled it to 1400 K in 9 ps and then to 100 K, and relaxed it. r²SCAN at 500 eV (PAW, Γ point, dipole correction) then relaxed it for up to 12 steps, towards 0.12 eV/Å. Atoms tagged 0 stayed where the potentials put them, and those tagged 2 moved as one body. The undoped stacks' and crystalline oxides' values were calculated beforehand in the DFT code, with the same PAW files. A threshold shift is the vacuum step of a blank, which is the same stack with a layer of HfO₂, less this stack's. The blank's layer has as many cations as this one. What HSE06 adds to the blank is taken from a blank with eight. No cell was tested for whether bonds still join the silica to the hafnia.", "check_against_measurements": "At this dose the method failed its check. With La, Al and Y, mean shifts from the blank were 0.37 V off, where predicting no shift gives 0.29, though the three came out in the measured order. From the stack with no layer, which wasn't the check's zero, they were 0.20 V off. The measured values were interpolated or scaled from other doses, and the other elements and quantities are unchecked at this one. No measured shift was compared for Ag. Measured with Y alone, in other stacks: −0.14 V for 0.1 nm of its oxide, and −0.22 V for 0.7 nm (Zheng et al., IEEE Transactions on Electron Devices, 2022).", "limits": "There is no silicon channel, gate metal or fixed charge, and the layer was put at the interface by hand. The potentials have no explicit long-range electrostatics. PET-MAD's energies favour large dipoles more than r²SCAN's do, so it probably exaggerates differences between layers. The slab's free faces can set its gap. The melt's height is fixed by an assumed volume for each oxide, which the added thickness mostly repeats.", "note": "This is one small glass. Its step scatters from glass to glass by 0.6 to 1.2 V, depending on the layer, so only the mean of many is a prediction. A state's shares are as the DFT code divides it among the atoms, and another division would give other shares.", "zero_of_the_shifts": "The blank only adds HfO₂ to HfO₂, which should shift nothing, yet its vacuum step lies 0.41 ± 0.05 V from that of the stack with no layer, for an unknown cause. So the zero of these shifts is unsure by about that much, and those from the blank were mostly more negative than the measured ones.", "threshold_shift_of_all_cells_V": {"mean": -1.019, "standard_error": 0.088, "cells": 117, "mean_from_the_stack_with_no_layer": -0.579}, "r2SCAN": {"vacuum_step_hafnia_less_silica_eV": -0.529, "slab_gap_eV": 2.095, "highest_filled_state_shares": {"O": 0.44, "Si": 0.01, "Hf": 0.02, "Ag": 0.52, "Y": 0.01}, "lowest_empty_state_shares": {"O": 0.41, "Si": 0.05, "Hf": 0.0, "Ag": 0.52, "Y": 0.01}, "threshold_shift_V": -0.528, "largest_force_left_eV_per_angstrom": 0.442, "dopants": {"Ag": {"effective_coordination_number": 3.11, "oxygen_bond_angstrom": 2.341, "share_of_its_oxygens_on_Si": 0.81, "share_of_its_oxygens_on_Hf": 0.25}, "Y": {"effective_coordination_number": 5.17, "oxygen_bond_angstrom": 2.252, "share_of_its_oxygens_on_Si": 0.5, "share_of_its_oxygens_on_Hf": 0.54}}, "Si_O_Si_bridges": 40, "oxygens_on_one_Si": 16, "O_O_bonds": 0}, "structure_from_the_learned_potentials": {"cell_angstrom": [10.5, 10.5, 30.0], "elements": "O Si O O Si O O O Si O O O Si Si O O Si O O Si Si Si O O O O O O O Si Si O O Si O Si Si O Si O O O O O O O Si O O Si O Si O Si O Si O O O Si O O O Si O O Si Si O O O O O O Hf O O Hf O Hf O Hf O O Hf O O O O O O Hf O O Hf Hf O O Hf O Hf O O O O O O Hf Hf Hf O Hf O Hf Hf O Hf O O O O Hf O O O Hf Hf O O Hf O O O Hf O O Hf O O O Hf O O O Ag Y Y O Ag Y Y O O O O O Ag O Y Y O O O O Ag O Ag Ag", "tags": "111010011110011110000000011011011100110100001000111110100110100100001011222122221211212122112121111122112111112221121122112212211222121112221221111111111111111111111111", "positions_angstrom": [[6.183, 1.484, 16.379], [0.903, 4.922, 15.18], [6.022, 6.195, 9.105], [5.727, 4.44, 7.293], [6.182, 0.704, 14.916], [9.86, 3.636, 5.893], [4.069, 10.345, 7.632], [1.841, 5.915, 14.132], [1.09, 0.812, 11.755], [6.873, 3.785, 9.636], [8.56, 3.576, 11.705], [3.89, 1.062, 5.29], [5.192, 7.603, 6.077], [4.273, 1.391, 12.543], [0.963, 4.884, 10.03], [3.229, 5.763, 9.139], [1.617, 6.094, 9.249], [2.062, 2.992, 5.642], [9.553, 6.292, 6.051], [6.739, 4.906, 8.451], [4.602, 10.347, 6.087], [10.162, 10.208, 6.519], [0.714, 2.523, 7.83], [4.682, 3.587, 5.205], [3.867, 2.398, 7.548], [10.088, 1.18, 16.396], [0.15, 1.174, 12.935], [0.279, 1.008, 5.722], [8.985, 2.377, 9.17], [0.429, 8.258, 11.103], [3.622, 2.554, 5.928], [1.436, 7.57, 10.03], [5.152, 0.228, 11.647], [8.356, 8.68, 9.451], [6.201, 0.14, 6.254], [4.479, 6.776, 8.921], [1.79, 7.42, 13.487], [0.609, 1.44, 10.304], [4.22, 1.172, 8.574], [3.203, 0.994, 9.78], [7.399, 4.626, 5.317], [4.439, 8.884, 5.379], [8.222, 4.952, 7.764], [5.248, 6.187, 5.283], [5.732, 0.94, 9.186], [1.017, 6.368, 7.759], [5.783, 4.693, 5.701], [9.318, 7.638, 8.387], [0.485, 7.421, 12.476], [8.0, 2.848, 10.39], [2.483, 7.147, 16.777], [1.996, 8.559, 16.206], [1.172, 9.69, 11.36], [8.778, 4.847, 6.218], [7.117, 9.263, 10.548], [7.301, 9.563, 6.757], [8.658, 9.953, 5.978], [0.676, 8.979, 17.079], [3.138, 7.868, 12.71], [10.303, 7.266, 7.143], [2.703, 0.89, 12.314], [10.142, 0.188, 8.073], [4.367, 7.405, 7.448], [6.418, 0.265, 10.512], [7.586, 9.566, 8.36], [0.325, 8.695, 6.489], [10.347, 1.604, 8.841], [0.586, 2.57, 6.214], [7.444, 1.406, 10.975], [6.732, 8.081, 6.354], [9.445, 8.624, 10.645], [4.419, 7.975, 9.95], [8.635, 9.565, 22.78], [5.136, 6.842, 22.98], [1.636, 8.316, 24.365], [3.378, 0.792, 21.178], [3.377, 1.92, 24.789], [10.382, 0.48, 23.259], [5.129, 4.313, 22.783], [10.382, 5.729, 23.266], [5.686, 9.77, 15.583], [5.138, 8.315, 24.37], [1.534, 8.499, 14.649], [1.674, 10.323, 19.239], [6.883, 0.478, 23.266], [3.373, 5.642, 21.205], [6.881, 1.918, 24.794], [3.06, 1.68, 17.046], [10.386, 9.611, 24.732], [1.633, 6.842, 22.977], [1.437, 7.091, 19.944], [8.614, 3.529, 20.597], [1.632, 1.592, 22.973], [5.12, 1.609, 18.777], [8.63, 3.065, 24.37], [1.497, 8.942, 20.699], [1.347, 4.883, 18.613], [8.607, 1.675, 19.83], [4.661, 0.406, 17.258], [7.521, 0.945, 14.122], [1.63, 3.064, 24.367], [6.889, 9.612, 24.743], [0.203, 3.214, 20.817], [8.427, 4.043, 18.705], [3.385, 7.172, 24.789], [6.49, 3.239, 20.698], [5.319, 9.501, 18.601], [5.136, 1.818, 20.659], [6.982, 8.186, 18.225], [1.585, 4.991, 20.581], [10.382, 1.917, 24.79], [3.383, 5.729, 23.264], [8.634, 6.842, 22.978], [2.731, 3.583, 17.85], [1.514, 1.717, 20.402], [8.632, 1.595, 22.977], [1.275, 0.573, 17.331], [6.523, 0.336, 21.071], [3.388, 9.614, 24.741], [10.387, 7.169, 24.794], [0.041, 0.396, 21.188], [8.605, 10.219, 20.395], [5.141, 9.562, 22.784], [5.133, 1.591, 22.98], [7.214, 5.682, 21.129], [8.636, 8.316, 24.367], [6.882, 5.727, 23.268], [4.374, 4.616, 18.139], [10.148, 5.643, 21.156], [3.382, 0.478, 23.263], [6.873, 4.36, 24.744], [1.639, 9.563, 22.78], [2.967, 3.229, 20.115], [5.13, 3.066, 24.369], [8.152, 9.935, 18.418], [1.073, 2.181, 18.507], [5.23, 8.889, 20.59], [8.624, 4.314, 22.786], [6.887, 7.168, 24.795], [1.63, 4.313, 22.784], [8.699, 6.951, 20.622], [10.375, 4.36, 24.74], [3.378, 4.363, 24.741], [6.795, 6.913, 16.728], [2.973, 4.328, 12.905], [9.381, 2.112, 14.441], [3.393, 9.375, 10.955], [8.262, 3.325, 15.966], [6.56, 3.468, 12.683], [8.272, 5.235, 16.876], [5.181, 5.129, 20.126], [9.922, 8.581, 20.543], [0.107, 3.976, 14.141], [2.001, 4.134, 16.041], [5.614, 7.185, 19.449], [10.343, 5.768, 16.11], [0.288, 4.36, 11.994], [7.353, 8.507, 20.503], [8.235, 1.838, 17.604], [0.594, 6.866, 17.99], [4.446, 2.928, 12.119], [8.729, 6.909, 18.596], [4.823, 1.168, 14.048], [3.414, 8.499, 20.93], [2.56, 3.25, 10.176], [2.95, 9.837, 16.475], [4.538, 8.514, 14.3], [4.613, 6.616, 16.808]]}, "structure_after_r2SCAN": {"cell_angstrom": [10.5, 10.5, 30.0], "elements": "O Si O O Si O O O Si O O O Si Si O O Si O O Si Si Si O O O O O O O Si Si O O Si O Si Si O Si O O O O O O O Si O O Si O Si O Si O Si O O O Si O O O Si O O Si Si O O O O O O Hf O O Hf O Hf O Hf O O Hf O O O O O O Hf O O Hf Hf O O Hf O Hf O O O O O O Hf Hf Hf O Hf O Hf Hf O Hf O O O O Hf O O O Hf Hf O O Hf O O O Hf O O Hf O O O Hf O O O Ag Y Y O Ag Y Y O O O O O Ag O Y Y O O O O Ag O Ag Ag", "tags": "111010011110011110000000011011011100110100001000111110100110100100001011222122221211212122112121111122112111112221121122112212211222121112221221111111111111111111111111", "positions_angstrom": [[5.825, 1.696, 16.175], [0.616, 5.158, 14.934], [6.026, 6.2, 9.084], [5.727, 4.44, 7.293], [6.032, 0.648, 14.905], [9.86, 3.636, 5.893], [4.069, 10.345, 7.632], [1.675, 6.098, 14.02], [1.062, 0.816, 11.713], [6.885, 3.81, 9.662], [8.484, 3.51, 11.822], [3.89, 1.062, 5.29], [5.192, 7.603, 6.077], [4.21, 1.329, 12.586], [0.951, 4.871, 9.94], [3.238, 5.759, 9.135], [1.634, 6.1, 9.226], [2.062, 2.992, 5.642], [9.553, 6.292, 6.051], [6.739, 4.906, 8.451], [4.602, 10.347, 6.087], [10.162, 10.208, 6.519], [0.714, 2.523, 7.83], [4.682, 3.587, 5.205], [3.867, 2.398, 7.548], [9.611, 1.558, 16.02], [0.064, 1.179, 12.844], [0.279, 1.008, 5.722], [8.978, 2.347, 9.257], [0.422, 8.3, 10.986], [3.622, 2.554, 5.928], [1.454, 7.608, 9.941], [5.103, 0.214, 11.648], [8.331, 8.672, 9.442], [6.201, 0.14, 6.254], [4.479, 6.776, 8.921], [1.736, 7.548, 13.32], [0.654, 1.467, 10.263], [4.22, 1.172, 8.574], [3.209, 1.029, 9.779], [7.399, 4.626, 5.317], [4.439, 8.884, 5.379], [8.222, 4.952, 7.764], [5.248, 6.187, 5.283], [5.723, 0.93, 9.191], [1.017, 6.368, 7.759], [5.783, 4.693, 5.701], [9.318, 7.638, 8.387], [0.437, 7.434, 12.318], [7.955, 2.842, 10.462], [1.966, 7.391, 16.522], [1.635, 8.827, 15.909], [1.164, 9.717, 11.268], [8.778, 4.847, 6.218], [7.099, 9.275, 10.548], [7.301, 9.563, 6.757], [8.658, 9.953, 5.978], [0.216, 9.283, 16.574], [3.129, 7.908, 12.586], [10.303, 7.266, 7.143], [2.644, 0.895, 12.279], [10.142, 0.188, 8.073], [4.367, 7.405, 7.448], [6.384, 0.263, 10.538], [7.586, 9.566, 8.36], [0.325, 8.695, 6.489], [10.347, 1.604, 8.841], [0.586, 2.57, 6.214], [7.358, 1.425, 11.036], [6.732, 8.081, 6.354], [9.436, 8.693, 10.597], [4.451, 7.978, 9.94], [7.879, 10.031, 22.322], [4.379, 7.308, 22.522], [0.88, 8.783, 23.908], [2.653, 1.13, 20.745], [2.621, 2.387, 24.331], [9.626, 0.946, 22.801], [4.372, 4.779, 22.325], [9.626, 6.195, 22.808], [5.73, 9.744, 15.699], [4.381, 8.782, 23.912], [1.432, 8.778, 14.309], [0.936, 10.632, 18.856], [6.127, 0.944, 22.809], [2.632, 6.079, 20.762], [6.125, 2.384, 24.336], [2.388, 1.966, 16.403], [9.629, 10.078, 24.275], [0.877, 7.308, 22.52], [0.677, 7.435, 19.522], [7.922, 4.026, 20.126], [0.876, 2.059, 22.516], [3.949, 2.145, 18.354], [7.873, 3.531, 23.912], [0.852, 9.251, 20.299], [0.87, 5.188, 18.204], [7.88, 2.148, 19.405], [4.054, 0.884, 16.863], [7.311, 0.926, 14.046], [0.874, 3.53, 23.909], [6.132, 10.078, 24.285], [-0.501, 3.617, 20.336], [7.891, 4.461, 18.168], [2.629, 7.638, 24.331], [5.75, 3.709, 20.141], [4.754, 10.141, 18.243], [4.288, 2.427, 20.26], [6.309, 8.693, 17.544], [0.865, 5.358, 20.158], [9.626, 2.383, 24.332], [2.627, 6.195, 22.806], [7.878, 7.309, 22.521], [2.285, 3.765, 17.614], [0.794, 2.063, 20.04], [7.876, 2.061, 22.519], [0.751, 0.856, 16.928], [5.734, 0.868, 20.606], [2.631, 10.08, 24.283], [9.63, 7.636, 24.336], [-0.74, 0.883, 20.748], [7.879, 10.672, 19.982], [4.384, 10.029, 22.326], [4.377, 2.057, 22.522], [6.514, 6.146, 20.652], [7.88, 8.782, 23.909], [6.126, 6.194, 22.81], [3.892, 4.89, 17.854], [9.359, 6.024, 20.66], [2.626, 0.945, 22.806], [6.117, 4.826, 24.286], [0.883, 10.03, 22.322], [2.309, 3.588, 19.898], [4.373, 3.532, 23.911], [7.595, 10.363, 18.006], [0.583, 2.487, 18.118], [4.586, 9.436, 20.122], [7.868, 4.781, 22.328], [6.131, 7.634, 24.337], [0.874, 4.779, 22.326], [7.99, 7.429, 20.071], [9.619, 4.826, 24.282], [2.622, 4.83, 24.283], [6.192, 7.159, 16.163], [2.811, 4.041, 13.348], [9.096, 2.331, 13.96], [3.371, 9.379, 10.886], [7.703, 3.689, 15.294], [6.518, 3.578, 13.311], [7.713, 5.593, 16.327], [4.51, 5.746, 19.72], [9.218, 9.016, 20.199], [-0.05, 4.11, 13.898], [1.733, 4.401, 15.777], [4.986, 7.728, 18.8], [9.919, 5.954, 15.713], [0.352, 4.38, 11.853], [6.633, 8.969, 20.114], [7.834, 2.244, 17.185], [0.012, 7.154, 17.544], [4.46, 2.882, 12.344], [8.07, 7.408, 18.048], [4.582, 0.844, 14.095], [2.781, 8.854, 20.417], [2.609, 3.264, 10.335], [2.609, 10.04, 16.294], [4.664, 8.257, 14.274], [4.034, 6.657, 16.426]]}, "run_times": ["melt and quench of 2 cells with the learned potential PET-MAD, 64 runs (168 atoms): 2,908 to 5,626 s each on 4 vCPUs (AMD EPYC, Intel Xeon).", "r²SCAN relaxation, 120 runs (168 atoms): 112 to 866 s each on 16 vCPUs (AMD EPYC, Intel Xeon).", "HSE06 single point, 4 runs (168 atoms): 666 to 1,757 s each on 16 vCPUs (AMD EPYC, Intel Xeon)."]}